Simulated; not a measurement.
{"formula": "CaZrAl4", "space_group": "F-43m", "property": "plasma frequency and Fermi velocity", "method": {"name": "r²SCAN", "program": "The DFT code and BoltzTraP2 26.3.1", "known_error": "In our tests on 28 metals, its plasma frequencies missed the measured ones by 13% in the median and were mostly too high, most of all in the magnets Fe and FeSn, at 1.7 and 2.6 times the measured."}, "notes": ["BoltzTraP2 interpolated the bands from 72 irreducible k-points. The sums over the Fermi surface are at 300 K, without spin–orbit coupling. The plasma frequency is Drude's, unscreened. All electrons are taken to have one mean free path λ, which isn't calculated. Correlations that make electrons heavier are left out."], "structure": {"cell": {"a": 7.706}, "sites": [["Ca", "4a", 0, 0, 0], ["Zr", "4c", 0.25, 0.25, 0.25], ["Al", "16e", 0.6245, 0.6245, 0.6245]], "relaxed_in": "r²SCAN", "starting_structure": "a calculated one from the Alexandria database"}, "values": {"plasma_frequency_eV": 3.29, "rms_fermi_velocity_1e5_m_per_s": 3.49, "resistivity_times_mean_free_path_1e-16_ohm_m2": 18.1}, "ground_state": {"method": "r²SCAN", "program": "dft", "energy_above_hull_meV_per_atom": 94, "magnetic_order": "none"}, "notes_on_the_results": {"notes": ["On their own k-mesh, these sums have 0.64 states per eV and atom at the Fermi level."]}, "run_times": {"this_property": ["r²SCAN single point with band energies, 3 runs (6 atoms, 7×7×7 k-mesh): from 6 s (bands at 35 k-points) to 16 s (bands at 320 k-points) on 4 vCPUs, summing to 30 s.", "BoltzTraP2, band interpolation and Boltzmann transport, 2 runs (6 atoms, 4 bands): 5 s (35 irreducible k-points) and 5 s (72 irreducible k-points) on 4 vCPUs (AMD EPYC).", "Together these used 2.7 vCPU-minutes."]}}